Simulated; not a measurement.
{"title": "Surface group's replacement, on hydroxylated MgO(111), with 13.1 bridging OH per nm²: EtSH replaces a surface OH with SEt, releasing H₂O", "sort": "surface group's replacement", "process": "Steps of this sort occur in a surface's treatment before or during atomic layer deposition. These molecules and this surface are one of many combinations that were calculated for comparison, and need not be a working process.", "equation": "OH* + EtSH → SEt* + H₂O", "notation": "A star marks what is bound to the surface.", "surface": "hydroxylated MgO(111), with 13.1 bridging OH per nm²", "molecules": ["EtSH, ethanethiol", "H₂O, water"], "series": [{"series": "on several surfaces: EtSH replaces a surface OH with SEt, releasing H₂O", "what_changes": "the surface", "here": "hydroxylated MgO(111), with 13.1 bridging OH per nm²"}, {"series": "on hydroxylated MgO(111), with 13.1 bridging OH per nm²: HY replaces a surface OH with Y, releasing H₂O", "what_changes": "the molecule HY", "here": "EtSH"}], "method": {"slab": "The slab was cut from the bulk crystal, with 3 layers of Mg, of which the lowest is held. Both its outer planes are of OH. The cell has r²SCAN+rVV10's own lattice constants. For this record DFT relaxed all but the 36 held atoms of the slab's 108 (Mg₃₆H₂₄O₄₈), in a periodic cell of 10.28 by 10.28 Å at 120° (0.91 nm²) that is 27.5 Å high.", "dft": "Plane-wave PAW DFT in our DFT code, with a cutoff of 540 eV (around which the plane waves fade out), the Γ point alone, Gaussian smearing of 0.01 eV and a dipole correction. Each gas is one molecule in a box, at the same cutoff. Structures were converged on r²SCAN+rVV10's own forces, to 0.03 eV/Å unless a doubt says otherwise, by our optimiser, in which a learned potential only chooses the next point. Each energy is then a single point with a search for lower electronic states, magnetic ones included. The values in HSE06-D3(BJ), rev-vdW-DF2, RPBE and ωB97M-V are such single points on r²SCAN+rVV10's structures, and not those methods' own minima or saddles. RPBE has no dispersion term, so can put a state that dispersion binds, as it does a large adsorbed molecule, far too high.", "search": "Paths were searched with the potential PET-MAD (PET-MAD-S 1.6, learned from r²SCAN without spin), with D3(BJ) added. From 6 choices of reacting atoms it relaxed 160 poses with the bonds half made, tried to climb from 32 of them to saddles, and drove the bonds from 20 other starts, and found 15 paths, repeats included. The choices were of these sorts: in place of an OH bonded to three Mg, with the molecule's hydrogen going straight to the OH; in place of an OH bonded to three Mg, with the molecule's proton passed on by an OH bonded to three Mg. A second learned potential made 157 further searches for saddles and relaxed 200 poses of the adsorbed gas. The path that is given began as the second potential's proposal. 3 of the lowest paths were then tried in DFT. The record gives one that runs downhill from the gas if there is one, and otherwise the lowest, preferring those without side reactions. A lower path, or another reaction altogether, may exist. Any barrier between the gas and the path's start wasn't searched for in DFT.", "warnings": "The optimiser's points go through the program's interface for dynamics, which can warn of a trajectory's energy whenever the search jumps to an unrelated structure. A real change of electronic state at a given structure shows against its single point, and is then listed as a doubt."}, "known_errors": ["This sort of step hasn't been checked against measurements. Where 17 of our saddles' energies from the gas were set against experiments, mostly for small molecules on silicon and metals, r²SCAN+rVV10 was off by 0.38 eV on average (70% of their mean size), and too low in 16. On the same structures the error was 0.30 eV (55%) in rev-vdW-DF2, 0.28 eV (51%) in RPBE.", "In 97 random steps of this kind, searched with one potential, a second search with twice the tries found a path more than 0.1 eV lower, or one with no barrier, in 16, where barriers averaged 0.9 eV. Three slower ones hadn't ended, and neither search can find a mechanism that wasn't among its routes.", "On our structures, mostly of non-metals, VASP's single points repeated 133 of r²SCAN+rVV10's barriers to 0.008 eV on average (1% of their mean size), and 159 reaction energies to 0.012 eV (1%). A finer k-mesh moved such values by under 0.01 eV on average (under 1%), and by 0.17 eV at most.", "Energies are electronic ones, extrapolated to no smearing, with no zero-point, thermal or entropy terms and no spin–orbit coupling. They hold for this slab and coverage, and the slab's size wasn't varied for this case."], "doubts": ["Some of these results are doubtful; see the notes after them."], "reacting_bonds": {"site_and_mechanism": "in place of an OH bonded to three Mg, with the molecule's hydrogen going straight to the OH", "bonds_to_form": ["H117–O91", "Mg79–S111"], "bonds_to_break": ["S111–H117"], "bonds_free_to_break_or_stay": ["Mg77–O91", "Mg79–O91", "Mg80–O91"]}, "outcome": "No saddle was found, and the barrier is unknown. A rough scan of the bonds' lengths rose 0.10 eV above both the path's start and the products apart.", "values": [{"quantity": "barrier", "definition": "No saddle was found, in r²SCAN+rVV10. The other methods didn't test that.", "eV": null}, {"quantity": "adsorption energy", "definition": "The energy of the path's start less that of the reactants apart. It's negative where the gas binds, before it reacts. Only places near the reacting sites were searched.", "eV": {"r²SCAN+rVV10": -0.43, "HSE06-D3(BJ)": -0.52, "rev-vdW-DF2": -0.36, "RPBE": 0.21, "ωB97M-V": -0.42}, "agreement": "The slab's 4 methods with dispersion agree on the sign, and span 0.16 eV, or 37% of r²SCAN+rVV10's value. RPBE, without dispersion, has the opposite sign to r²SCAN+rVV10."}, {"quantity": "reaction energy", "definition": "The energy of the products apart less that of the reactants apart. It's negative where the step releases energy. The surface after was relaxed from this path's end, and may not be in its lowest form.", "eV": {"r²SCAN+rVV10": 0.82, "HSE06-D3(BJ)": 0.49, "rev-vdW-DF2": 0.76, "RPBE": 1.1, "ωB97M-V": 0.75}, "agreement": "The slab's 4 methods with dispersion agree on the sign, and span 0.33 eV, or 40% of r²SCAN+rVV10's value. RPBE, without dispersion, has the same sign as r²SCAN+rVV10."}], "notes": ["A separate search over sites and conformers found no product of this equation alone that lies more than 0.05 eV below this path's."], "states": {"about": "All of these are r²SCAN+rVV10's, unless a key names another method. An atom's number is its place in the cell, and a bonded neighbour is any atom within about 1.3 times the sum of the covalent radii, which at a saddle can be a mere contact. Energies count from the surface before the step, with any arriving gas far away. Stiff vibrations are the harmonic ones above 1300 cm⁻¹, of the atoms around the reacting bonds alone. A slab's gap and edges are those of the whole thin slab at its k-points, surface states and underside included, so they aren't the material's own. Where a molecule has no bound empty level, its LUMO is a state of its box. The dipole is the whole cell's, and is positive where its positive end is on top.", "in_order": [{"state": "the surface before the step", "is": "a minimum", "lengths_Å": {"Mg77–O91": 2.02, "Mg79–O91": 2.02, "Mg80–O91": 2.02}, "stiff_vibrations_per_cm": [3932], "bonded_neighbours_Å": {"Mg77": "O88 2.02, O89 2.02, O91 2.02, O67 2.10, O68 2.10, O65 2.10", "Mg79": "O91 2.02, O90 2.02, O94 2.02, O70 2.10, O71 2.10, O67 2.10", "Mg80": "O91 2.02, O92 2.02, O95 2.02, O63 2.10, O71 2.10, O68 2.10", "O91": "H103 0.95, Mg80 2.02, Mg79 2.02, Mg77 2.02"}, "bader_charges_e": {"Mg77": 1.75, "Mg79": 1.75, "Mg80": 1.75, "O91": -1.43}, "gap_eV": {"r²SCAN+rVV10": 3.25, "HSE06-D3(BJ)": 3.86}, "band_edges_from_the_vacuum_eV": {"r²SCAN+rVV10": {"highest_filled": -3.82, "lowest_empty": -0.57}, "HSE06-D3(BJ)": {"highest_filled": -4.51, "lowest_empty": -0.66}}, "dipole_e_Å": 0.0}, {"state": "the arriving gas", "is": "a molecule of C₂H₆S", "lengths_Å": {"S111–H117": 1.34}, "stiff_vibrations_per_cm": [2680], "bonded_neighbours_Å": {"S111": "H117 1.34, C110 1.82", "H117": "S111 1.34"}, "bader_charges_e": {"S111": 0.0, "H117": -0.06}, "homo_lumo_gap_eV": {"r²SCAN+rVV10": 5.41, "HSE06-D3(BJ)": 5.79}}, {"state": "the path's start", "is": "a minimum", "energy_eV": -0.43, "lengths_Å": {"H117–O91": 2.3, "Mg79–S111": 4.16, "S111–H117": 1.35, "Mg77–O91": 2.04, "Mg79–O91": 2.03, "Mg80–O91": 2.03}, "stiff_vibrations_per_cm": [2568, 3917], "bonded_neighbours_Å": {"Mg77": "O88 2.02, O89 2.02, O91 2.04, O67 2.09, O65 2.09, O68 2.10", "Mg79": "O90 2.01, O94 2.01, O91 2.03, O71 2.10, O67 2.11, O70 2.11", "Mg80": "O95 2.01, O92 2.01, O91 2.03, O71 2.10, O63 2.10, O68 2.11", "O91": "H103 0.95, Mg79 2.03, Mg80 2.03, Mg77 2.04", "S111": "H117 1.35, C110 1.82", "H117": "S111 1.35"}, "bader_charges_e": {"Mg77": 1.75, "Mg79": 1.75, "Mg80": 1.75, "O91": -1.43, "S111": -0.1, "H117": 0.04, "sum over the atoms from the gas": -0.01}, "gap_eV": {"r²SCAN+rVV10": 3.27, "HSE06-D3(BJ)": 3.87}, "dipole_e_Å": -0.24}, {"state": "the path's end", "is": "no minimum, but the point to which the atoms were dragged", "energy_eV": 0.92, "lengths_Å": {"H117–O91": 0.97, "Mg79–S111": 3.01, "S111–H117": 2.37, "Mg77–O91": 2.21, "Mg79–O91": 2.4, "Mg80–O91": 2.16}}, {"state": "the surface after the step", "is": "a minimum", "lengths_Å": {"Mg79–S111": 2.87}, "bonded_neighbours_Å": {"Mg77": "O89 2.00, O88 2.00, O65 2.05, O68 2.07, O67 2.08, S111 2.87", "Mg79": "O90 2.00, O94 2.00, O70 2.03, O71 2.06, O67 2.08, S111 2.87", "Mg80": "O92 1.98, O95 1.99, O63 2.07, O68 2.08, O71 2.08, S111 3.02", "S111": "C110 1.83, Mg79 2.87, Mg77 2.87, Mg80 3.02"}, "bader_charges_e": {"Mg77": 1.74, "Mg79": 1.74, "Mg80": 1.74, "S111": -0.77}, "gap_eV": {"r²SCAN+rVV10": 2.63, "HSE06-D3(BJ)": 3.02}, "band_edges_from_the_vacuum_eV": {"r²SCAN+rVV10": {"highest_filled": -4.35, "lowest_empty": -1.73}, "HSE06-D3(BJ)": {"highest_filled": -4.87, "lowest_empty": -1.85}}, "dipole_e_Å": -0.6, "other_bonds_since_the_reactants": "Mg77–S111 and Mg80–S111 formed"}, {"state": "the leaving gas", "is": "a molecule of H₂O", "lengths_Å": {"H117–O91": 0.96}, "stiff_vibrations_per_cm": [1642, 3812, 3913], "bonded_neighbours_Å": {"O91": "H117 0.96, H103 0.96", "H117": "O91 0.96"}, "bader_charges_e": {"O91": -1.14, "H117": 0.57}, "homo_lumo_gap_eV": {"r²SCAN+rVV10": 7.22, "HSE06-D3(BJ)": 7.97}}]}, "structures": {"about": "Positions in Å of the reacting groups and the atoms that hold them, with the vacuum along +z. The slab is periodic in its plane, so two bonded atoms may be printed a cell apart. The minima and saddles are r²SCAN+rVV10's.", "the path's start": "O63 5.13 8.90 11.66; O65 0.00 5.93 11.66; O67 2.57 4.45 11.66; O68 2.57 7.42 11.66; O70 5.13 2.96 11.65; O71 5.13 5.93 11.68; Mg77 1.71 5.93 12.86; Mg79 4.28 4.44 12.90; Mg80 4.28 7.42 12.88; O88 0.86 4.45 13.94; O89 0.87 7.41 13.94; O90 3.42 2.96 13.94; O91 3.42 5.94 13.97; O92 3.42 8.90 13.95; O94 6.00 4.44 13.94; O95 6.00 7.42 13.93; H103 3.15 6.15 14.86; C109 4.90 7.30 17.20; C110 5.66 5.98 17.18; S111 4.57 4.52 17.04; H112 5.59 8.13 17.31; H113 4.35 7.43 16.27; H114 4.19 7.33 18.03; H115 6.37 5.94 16.36; H116 6.21 5.83 18.11; H117 4.21 4.73 15.76", "the surface after the step": "O63 5.14 8.90 11.65; O65 -0.01 5.93 11.64; O67 2.59 4.48 11.68; O68 2.58 7.39 11.69; O70 5.14 2.95 11.63; O71 5.11 5.93 11.69; Mg77 1.65 5.94 12.83; Mg79 4.33 4.39 12.82; Mg80 4.30 7.45 12.87; O88 0.85 4.45 13.91; O89 0.84 7.41 13.92; O90 3.43 2.98 13.91; O92 3.42 8.89 13.91; O94 6.00 4.44 13.92; O95 5.99 7.40 13.92; C109 2.65 7.68 17.06; C110 3.83 6.98 16.39; S111 3.32 5.72 15.16; H112 2.99 8.36 17.84; H113 2.06 8.25 16.33; H114 1.98 6.94 17.51; H115 4.48 7.73 15.92; H116 4.42 6.46 17.15"}, "notes_on_the_results": {"doubts": ["The old group bridged, but at the path's end S111 has no bond to Mg77 and Mg80. The new group takes that place only once the old one has gone, as the reaction energy includes.", "Another proposed path, which might be lower, came to nothing in DFT. The path has a hump, at which no saddle was found."]}, "run_times": ["search for the step's paths with the learned potential PET-MAD and D3(BJ) (117 atoms): 3,073 s on 16 vCPUs (AMD EPYC).", "first guesses at the step's saddles with the learned potential PET-MAD and D3(BJ) (117 atoms): 400 s on 16 vCPUs (AMD EPYC).", "searches for saddles and their ends with a learned potential, and not DFT, 3 runs (117 atoms): 23 to 345 s each on one shared H100.", "turning groups about their bonds, with no energies: 2 s on 4 vCPUs (AMD EPYC).", "relaxations with a learned potential, and not DFT, 2 runs (114 to 117 atoms): 24 to 44 s each on one shared H100.", "checks of the proposed structures with the learned potential PET-MAD and D3(BJ), 2 runs (117 atoms): 26 to 163 s each on 8 vCPUs (AMD EPYC).", "r²SCAN+rVV10 relaxation in our DFT code, with the learned potential PET-MAD choosing the steps, 11 runs (108 to 117 atoms): 26 to 1,292 s each on 16 vCPUs (AMD EPYC, Intel Xeon, Intel Xeon 6975P-C, Intel Xeon Platinum 8488C).", "r²SCAN+rVV10 single point in our DFT code, with a search for lower electronic states, 13 runs (108 to 117 atoms): 30 to 161 s each on 16 vCPUs (AMD EPYC, Intel Xeon).", "r²SCAN+rVV10 relaxation of a molecule in our DFT code, with the learned potential PET-MAD choosing the steps, 2 runs (3 to 9 atoms): 17 to 19 s each on 8 vCPUs (AMD EPYC).", "r²SCAN+rVV10 single point of a molecule in our DFT code, with a search for lower electronic states, 2 runs (3 to 9 atoms): 19 to 58 s each on 8 vCPUs (AMD EPYC, Intel Xeon).", "r²SCAN+rVV10 search for saddles and their ends in our DFT code, with the learned potential PET-MAD choosing the steps (117 atoms): 7,444 s on 16 vCPUs (Intel Xeon).", "search for the lowest product with the learned potential PET-MAD and D3(BJ) (117 atoms): 307 s on 16 vCPUs (AMD EPYC).", "rev-vdW-DF2 single point of a molecule in our DFT code, with a search for lower electronic states, 2 runs (3 to 9 atoms): 12 to 19 s each on 8 vCPUs (AMD EPYC).", "RPBE single point of a molecule in our DFT code, with a search for lower electronic states, 2 runs (3 to 9 atoms): 8 to 13 s each on 8 vCPUs (AMD EPYC, Intel Xeon).", "HSE06-D3(BJ) single point of a molecule in our DFT code, with a search for lower electronic states, 2 runs (3 to 9 atoms): 14 to 27 s each on 8 vCPUs (AMD EPYC, Intel Xeon).", "ωB97M-V single point of a molecule in our DFT code, with a search for lower electronic states, 2 runs (3 to 9 atoms): 40 to 75 s each on 8 vCPUs (AMD EPYC).", "rev-vdW-DF2 single point in our DFT code, with a search for lower electronic states (108 atoms): 26 s on 16 vCPUs (AMD EPYC).", "RPBE single point in our DFT code, with a search for lower electronic states (108 atoms): 18 s on 16 vCPUs (AMD EPYC).", "HSE06-D3(BJ) single point in our DFT code, with a search for lower electronic states (108 atoms): 12 s on one H200.", "ωB97M-V single point in our DFT code, with a search for lower electronic states (108 atoms): 17 s on one H200.", "rev-vdW-DF2 single points on 2 structures in our DFT code, with a search for lower electronic states (117 atoms): 82 s on 16 vCPUs (Intel Xeon 6975P-C).", "RPBE single points on 2 structures in our DFT code, with a search for lower electronic states (117 atoms): 57 s on 16 vCPUs (AMD EPYC).", "HSE06-D3(BJ) single points on 2 structures in our DFT code, with a search for lower electronic states (117 atoms): 268 s on 16 vCPUs (AMD EPYC).", "ωB97M-V single points on 2 structures in our DFT code, with a search for lower electronic states (117 atoms): 782 s on 16 vCPUs (AMD EPYC).", "r²SCAN+rVV10 force constants by finite differences in our DFT code, 3 runs (108 to 117 atoms): 728 to 789 s each on 16 vCPUs (AMD EPYC, Intel Xeon).", "r²SCAN+rVV10 force constants by finite differences in our DFT code, 2 runs (3 to 9 atoms): 47 to 83 s each on 8 vCPUs (AMD EPYC)."]}